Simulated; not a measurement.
{"formula": "TaAl2", "space_group": "Pnma", "property": "electric field gradients and quadrupole couplings", "method": {"name": "r²SCAN", "program": "dft", "known_error": "In our tests on 74 crystals, 83 quadrupole couplings of various elements lay typically 10% from the measured ones, and within 25% four times in five, though small ones can be far off."}, "notes": ["The gradients are for atoms at rest. Vzz is the tensor's principal value of largest size. A coupling is the size of eQVzz/h, for the isotope's tabulated quadrupole moment Q (Stone, IAEA, INDC(NDS)-0833, 2021). A site's number counts its element's sites in the structure's order.", "Spin–orbit coupling is left out, which can move the gradients at and beside Ta. In our tests it moved some heavy elements' by next to nothing, and Bi's in Bi₂Se₃ by over half."], "caution": "Some of these results are doubtful; see the notes after them.", "structure": {"cell": {"a": 5.672, "b": 3.827, "c": 8.848}, "sites": [["Ta", "4c", 0.1213, 0.25, 0.1033], ["Al", "4c", 0.1214, 0.25, 0.431], ["Al", "4c", 0.143, 0.25, 0.7635]], "relaxed_in": "r²SCAN", "starting_structure": "a calculated one from the Alexandria database"}, "values": {"sites": {"Ta": {"Vzz_1e21_V_per_m2": -6.42, "asymmetry": 0.02, "isotope": "181Ta", "quadrupole_coupling_size_MHz": 492, "highest_NQR_line_MHz": 105}, "Al1": {"Vzz_1e21_V_per_m2": -1.45, "asymmetry": 0.29, "Vzz_axis": "towards a neighbouring Ta", "isotope": "27Al", "quadrupole_coupling_size_MHz": 5.12, "highest_NQR_line_MHz": 1.51}, "Al2": {"Vzz_1e21_V_per_m2": 3.18, "asymmetry": 0.14, "Vzz_axis": "at 87° to its shortest bond (to Ta)", "isotope": "27Al", "quadrupole_coupling_size_MHz": 11.3, "highest_NQR_line_MHz": 3.37}}}, "ground_state": {"method": "r²SCAN", "program": "dft", "energy_above_hull_meV_per_atom": 40, "magnetic_order": "none"}, "notes_on_the_results": {"notes": ["By Löwdin's projections, Al1's p orbital along the axis of Vzz holds 0.83 electrons, and the two across it 0.72 each on average; Al2's p orbital along the axis of Vzz holds 0.62 electrons, and the two across it 0.78 each on average. These counts move charge from anions to cations, so they compare only between sites with like neighbours, and to about 0.03 electron. In our tests an imbalance of under 0.2 electron followed the gradient poorly.", "At Ta, a coarser mesh of k-points may change the gradient by up to a quarter, or by 0.04 × 10²¹ V/m² where it is small."]}, "run_times": {"this_property": ["r²SCAN single point with electric field gradients (12 atoms, 960 k-points): 8 s on 16 vCPUs (AMD EPYC).", "r²SCAN single point with electric field gradients (12 atoms, 432 k-points): 13 s on 4 vCPUs (AMD EPYC).", "r²SCAN single point (12 atoms, 432 k-points): 16 s on 4 vCPUs (AMD EPYC).", "Together these used 4.1 vCPU-minutes."]}}